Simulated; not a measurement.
{"formula": "NaCl", "space_group": "Fm-3m", "property": "relaxed structure and ground state", "method": {"name": "r²SCAN0", "program": "dft", "in_general": "The crystal is relaxed with density functional theory in a plane-wave PAW code, using r²SCAN0, a hybrid of r²SCAN with a quarter of exact exchange, with spin. DFT starts from a learned potential's guess (PET-MAD or PET-OMat) where that lies near the starting structure, and from the starting structure too where the guess goes far. A few collinear magnetic orders are tried wherever a moment survives, and the relaxation keeps the starting symmetry unless such an order lowers it. All this is at 0 K, for perfectly ordered crystals, without zero-point energy, spin–orbit coupling, a Hubbard U or long-range dispersion forces. Here r²SCAN relaxes each crystal first and searches its magnetic orders. r²SCAN0 then relaxes it again on a coarser k-mesh, and its energy is corrected to the usual mesh by the change that r²SCAN shows between the two. In HSE06, where we tested it, that leaves an error of about 2 meV per atom in an insulator, and up to 20 in a metal. Where both functionals give a crystal no moments and a gap of over 0.15 eV, and r²SCAN shows that the coarser mesh displaces its structure, that is corrected in the same way."}, "values": {"volume_Å3_per_atom": 21.92, "density_g_per_cm3": 2.21, "formation_energy_eV_per_atom": -2.127, "band_gap_eV": 7.76, "least_direct_gap_eV": 7.76, "magnetic_order": "none"}, "structure": {"cell": {"a": 5.597}, "sites": [["Na", "4a", 0, 0, 0], ["Cl", "4b", 0.5, 0.5, 0.5]], "relaxed_in": "r²SCAN0", "starting_structure": "a measured one from the Crystallography Open Database", "before_relaxation": {"space_group": "Fm-3m", "cell": {"a": 5.639}, "sites": [["Na", "4a", 0, 0, 0], ["Cl", "4b", 0.5, 0.5, 0.5]]}}, "measured": ["Measured at 295 K: a = 5.639 Å (Jürgens et al., Inorganic Chemistry, 2000; COD 4300180). The relaxed volume is 2.2% smaller."], "notes_on_the_results": {"notes": ["Relaxed NaCl: space group Fm-3m, 2 atoms in the primitive cell, 21.92 Å³ per atom, 2.21 g/cm³", "Neighbours: Na has 6 Cl at 2.80 Å [NaCl₆ octahedron]. Cl has 6 Na at 2.80 Å. The shortest Na–Na distance is 3.96 Å.", "Formation energy: −2.127 eV per atom, from bcc Na (space group Im-3m) and Cl₂ molecules.", "Magnetism: no moments.", "r²SCAN had relaxed the crystal to 22.02 Å³ per atom.", "Band gap (r²SCAN0): 7.76 eV, direct, at Γ. On this structure r²SCAN's gap is 5.99 eV, and direct."]}, "run_times": {"this_calculation": ["r²SCAN single point, 4 runs (2 atoms): from 1 s to 3 s (both of those: 1,024 k-points) on 4 vCPUs (Intel Xeon), summing to 8 s.", "r²SCAN relaxation (2 atoms, 6×6×6 k-mesh, 3 steps): 4 s on 4 vCPUs (Intel Xeon).", "r²SCAN0 relaxation (2 atoms, 4×4×4 k-mesh, 3 steps): 4 s on 16 vCPUs (Intel Xeon).", "r²SCAN single point with band energies, 2 runs (2 atoms, 6×6×6 k-mesh): 1 s (bands at 68 k-points) and 1 s (bands at 2 k-points) on 4 vCPUs (Intel Xeon).", "r²SCAN0 single point (2 atoms, 5×5×5 k-mesh): 2 s on 16 vCPUs (Intel Xeon).", "Together these used 2.5 vCPU-minutes."]}}